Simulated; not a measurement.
{"material": "amorphous Si₄₆Sr₃₈Al₁₆ oxide", "family": "silicate glasses and oxynitrides", "design": {"base": "Si", "second": "Al", "second_percent": 16, "third": "Sr", "third_percent": 38, "fourth": null, "fourth_percent": 0, "nitrogen": 0}, "nominal_atomic_percent": {"Al": 6.3, "O": 60.63, "Si": 18.11, "Sr": 14.96}, "method": "One cell of this glass, which learned potentials quenched from the melt and DFT then relaxed. One cell's values scatter about the glass's. Springs kept the hot anions from pairing. So fast a quench leaves more disorder than a real glass has, and the composition may really crystallise or unmix. VASP then calculated the cells in r²SCAN+rVV10 at one k-point, without spin. A cell counts as relaxed if no force is over 0.15 eV/Å. A learned potential proposes how the ions follow a strain or a field, and directions in which it slides are pinned. That can leave one cell's modulus a fifth too high. The moduli are Voigt's averages, an upper bound. Neighbours are counted within 1.32 times the cation's usual distance to its three nearest anions, and their means are over the cations. The mean bond length averages each kind of bond's median. The formation energy is from the elements' crystals and molecules, whose runs had their own cutoff and k-meshes, with no correction. The electrons' responses are plain r²SCAN's. The spectrum is of independent electrons on a finer mesh, with the empty bands raised by HSE06's shift. Tauc's line is fitted where α is 30,000 to 200,000 per cm, and no gap is given where it ends well below the cells' lowest transitions. The index is at 633 nm, from ε∞ in a finite field, with that spectrum's dispersion.", "check_against_measurements": {"summary": "Against measurements on dense films and bulk glasses of oxides and oxynitrides, this method's mean error, and its root-mean-square error in a change, were: density 1% low and 5% (45 cases); Young's modulus 18% low and 21% (29 cases); index 1% high and 3% (34 cases); dielectric constant κ 3% low and 37% (76 cases); Tauc gap 13% low and 23% (31 cases, and 1 with no value). Over amorphous materials of all sorts, they were 1% high and 2% for 50 bond lengths, and 1% high and 13% for 53 coordination numbers. No formation energy or thermal conductivity was compared.", "properties": {"density": {"bar": "met", "least_change_taken_as_resolved": "12%"}, "Young's modulus": {"bar": "missed, with an error in a change of 21% (23% among films), against a bar of 11% and 64% for predicting no change", "least_change_taken_as_resolved": "26%"}, "refractive index": {"bar": "missed, with an error in a change of 4.1% among films, against a bar of 3.5% and 19% for predicting no change", "least_change_taken_as_resolved": "7%"}, "dielectric constant κ": {"bar": "missed, with an error in a change of 37% (45% among films), against a bar of 15% and 90% for predicting no change", "least_change_taken_as_resolved": "45%"}, "Tauc gap": {"bar": "missed, with an error in a change of 23%, against a bar of 9% and 39% for predicting no change", "least_change_taken_as_resolved": "26%"}, "mean bond length": {"bar": "missed, with an error in a change of 2.7% among films, against a bar of 2% and 22% for predicting no change", "least_change_taken_as_resolved": "4%"}, "mean coordination number": {"bar": "missed, with an error in a change of 13% (15% among films), against a bar of 10% and 69% for predicting no change", "least_change_taken_as_resolved": "17%"}}}, "atoms_in_the_cell": {"Al": 6, "O": 60, "Si": 18, "Sr": 15}, "density_g_per_cm3": 3.503, "youngs_modulus_gpa": 68.603, "mean_coordination": 5.205, "mean_bond_length_angstrom": 2.168, "formation_energy_ev_per_atom": -3.21, "static_dielectric_constant": 9.474, "refractive_index": 1.64, "tauc_gap_ev": 6.02, "bulk_modulus_gpa": 56.965, "shear_modulus_gpa": 26.4, "electronic_dielectric_constant": 2.647, "hse06_gap_between_levels_at_gamma_ev": 5.502, "failures": [], "structure_from_the_learned_potential": {"cubic_cell_side_angstrom": 11.212, "positions_angstrom": {"Al": [[7.863, 5.997, 3.67], [10.672, 2.333, 5.94], [5.863, 3.728, 2.686], [4.192, 0.909, 6.855], [7.333, 8.241, 5.281], [9.921, 1.333, 2.236]], "O": [[4.195, 8.264, 11.078], [1.898, 7.151, 0.548], [0.174, 5.892, 8.249], [2.065, 9.528, 1.81], [3.168, 3.554, 0.843], [2.542, 1.411, 6.518], [5.129, 1.998, 3.009], [6.58, 6.993, 4.298], [2.136, 4.66, 5.084], [8.502, 6.931, 9.214], [0.066, 8.437, 7.518], [4.523, 3.907, 9.76], [4.33, 5.369, 7.692], [8.164, 0.121, 9.43], [2.652, 0.681, 9.611], [5.929, 9.585, 1.182], [5.384, 1.51, 5.757], [7.485, 6.849, 0.482], [0.26, 6.577, 5.62], [9.761, 9.642, 10.759], [6.412, 9.233, 6.454], [4.683, 1.608, 11.028], [10.471, 5.752, 0.986], [7.182, 4.946, 2.476], [5.987, 6.036, 9.724], [4.915, 10.518, 9.975], [0.638, 1.783, 4.799], [0.65, 3.149, 9.654], [4.558, 7.985, 7.738], [7.036, 0.446, 4.057], [9.039, 0.617, 0.821], [5.824, 3.726, 0.834], [4.528, 4.682, 3.193], [4.258, 8.678, 5.121], [0.286, 1.805, 1.664], [3.234, 7.397, 2.796], [10.671, 0.778, 9.921], [8.969, 2.382, 5.534], [6.849, 3.088, 4.266], [4.896, 1.427, 8.379], [10.954, 1.838, 7.586], [2.879, 0.593, 4.022], [2.966, 6.669, 9.513], [1.744, 9.026, 9.95], [8.057, 9.342, 4.073], [9.604, 0.048, 3.448], [0.454, 7.596, 2.651], [9.087, 2.811, 2.853], [1.102, 10.491, 5.626], [6.605, 8.61, 9.964], [0.098, 5.119, 3.421], [11.016, 4.076, 6.009], [8.661, 4.841, 4.735], [6.718, 4.135, 8.029], [4.009, 10.418, 7.079], [8.86, 10.844, 6.048], [8.651, 7.608, 6.197], [9.244, 6.939, 3.043], [9.201, 3.027, 9.314], [2.316, 6.902, 7.007]], "Si": [[1.769, 0.655, 5.172], [7.2, 7.084, 10.138], [4.791, 9.123, 6.544], [10.615, 2.276, 9.145], [8.495, 3.302, 4.281], [2.699, 7.918, 10.541], [10.63, 6.315, 2.488], [4.236, 0.757, 9.72], [8.417, 10.894, 4.515], [0.661, 6.986, 7.195], [5.449, 9.338, 10.896], [9.308, 11.208, 10.539], [0.599, 5.072, 5.0], [1.951, 7.954, 2.028], [5.492, 4.782, 8.776], [4.501, 3.197, 0.046], [6.012, 1.654, 4.304], [3.56, 6.782, 8.026]], "Sr": [[4.148, 9.977, 3.099], [0.87, 3.898, 0.623], [7.461, 1.789, 7.816], [1.302, 0.028, 0.327], [10.585, 8.89, 5.022], [8.951, 5.394, 7.251], [8.38, 9.286, 8.022], [1.388, 10.554, 8.006], [5.104, 6.313, 1.452], [8.267, 9.143, 1.621], [10.788, 7.468, 10.17], [4.043, 6.282, 4.82], [2.772, 2.924, 3.299], [8.259, 4.326, 0.41], [1.912, 3.652, 7.685]]}}, "structure_relaxed_by_dft": {"cubic_cell_side_angstrom": 11.172, "positions_angstrom": {"Al": [[7.83, 5.997, 3.681], [10.608, 2.29, 5.914], [5.822, 3.732, 2.661], [4.165, 0.896, 6.828], [7.28, 8.238, 5.256], [9.906, 1.36, 2.227]], "O": [[4.19, 8.204, 11.044], [1.881, 7.122, 0.569], [0.2, 5.871, 8.259], [2.062, 9.52, 1.792], [3.126, 3.49, 0.801], [2.519, 1.404, 6.471], [5.103, 2.003, 2.943], [6.525, 7.016, 4.23], [2.122, 4.629, 5.118], [8.5, 6.889, 9.177], [11.169, 8.419, 7.506], [4.494, 3.874, 9.68], [4.293, 5.351, 7.636], [8.142, 0.113, 9.395], [2.672, 0.71, 9.538], [5.913, 9.501, 1.205], [5.326, 1.465, 5.689], [7.478, 6.8, 0.481], [0.234, 6.541, 5.631], [9.7, 9.587, 10.747], [6.396, 9.233, 6.451], [4.72, 1.604, 10.978], [10.423, 5.752, 0.996], [7.163, 4.929, 2.491], [5.979, 6.002, 9.655], [4.901, 10.468, 9.959], [0.609, 1.762, 4.756], [0.687, 3.084, 9.571], [4.569, 7.955, 7.758], [7.02, 0.457, 4.006], [9.019, 0.645, 0.821], [5.783, 3.769, 0.816], [4.486, 4.683, 3.179], [4.242, 8.637, 5.14], [0.3, 1.872, 1.65], [3.225, 7.404, 2.817], [10.66, 0.737, 9.897], [8.908, 2.356, 5.499], [6.793, 3.085, 4.246], [4.933, 1.405, 8.324], [10.853, 1.747, 7.547], [2.859, 0.589, 3.967], [2.949, 6.609, 9.495], [1.748, 8.991, 9.912], [8.035, 9.322, 4.058], [9.595, 0.071, 3.429], [0.453, 7.585, 2.673], [9.042, 2.821, 2.832], [1.096, 10.435, 5.589], [6.602, 8.567, 9.932], [0.09, 5.097, 3.434], [10.95, 4.031, 6.014], [8.608, 4.833, 4.743], [6.687, 4.105, 7.935], [3.968, 10.376, 7.094], [8.837, 10.824, 6.027], [8.585, 7.552, 6.153], [9.211, 6.931, 3.06], [9.181, 2.998, 9.316], [2.297, 6.956, 6.997]], "Si": [[1.752, 0.644, 5.126], [7.192, 7.037, 10.094], [4.775, 9.095, 6.563], [10.583, 2.227, 9.105], [8.44, 3.301, 4.261], [2.69, 7.872, 10.513], [10.593, 6.298, 2.503], [4.26, 0.755, 9.669], [8.4, 10.876, 4.486], [0.641, 6.979, 7.197], [5.44, 9.282, 10.864], [9.28, 11.16, 10.516], [0.579, 5.035, 5.018], [1.942, 7.947, 2.036], [5.472, 4.756, 8.706], [4.485, 3.192, 0.022], [5.97, 1.644, 4.248], [3.542, 6.768, 8.009]], "Sr": [[4.149, 9.921, 3.111], [0.866, 3.941, 0.536], [7.462, 1.751, 7.758], [1.371, 0.118, 0.34], [10.547, 8.846, 4.975], [8.928, 5.358, 7.235], [8.422, 9.237, 7.99], [1.332, 10.53, 7.984], [5.164, 6.389, 1.551], [8.253, 9.084, 1.617], [10.743, 7.444, 10.17], [4.005, 6.249, 4.839], [2.715, 2.93, 3.256], [8.256, 4.289, 0.431], [1.983, 3.631, 7.67]]}}, "run_times": ["melt and quench on the learned potential PET-MAD-S 1.6 (with VASP's single points, to correct its pressure), 6 runs (97 to 104 atoms): 6,187 to 8,595 s each on 4 vCPUs (AMD EPYC).", "r²SCAN+rVV10 relaxation in VASP, 6 runs (97 to 104 atoms): 352 to 1,188 s each on 16 vCPUs (AMD EPYC, Intel Xeon).", "r²SCAN response to a field in VASP, 4 runs (99 atoms): 708 to 2,192 s each on 16 vCPUs (AMD EPYC, Intel Xeon).", "r²SCAN+rVV10 force constants in VASP, 4 runs (99 atoms): 508 to 628 s each on 16 vCPUs (AMD EPYC, Intel Xeon).", "r²SCAN+rVV10 elastic constants in VASP, 6 runs (97 to 104 atoms): 862 to 1,381 s each on 16 vCPUs (AMD EPYC, Intel Xeon).", "HSE06 levels in VASP, 4 runs (99 atoms): 151 to 233 s each on 16 vCPUs (AMD EPYC, Intel Xeon).", "r²SCAN optical spectrum in VASP, 4 runs (99 atoms): 697 to 1,494 s each on 16 vCPUs (AMD EPYC)."]}